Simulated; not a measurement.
{"formula": "Mg8Rh2Cu", "space_group": "C2/m", "property": "orbital make-up of the electronic states", "method": {"name": "r²SCAN, with Löwdin's projections of the states", "program": "our DFT code", "known_error": "In our tests on 61 crystals, our DFT code and VASP agreed within 0.05 eV on a centre and 1 point on a share nine times in ten, but another choice of orbitals often changes a share by 10 to 60% of itself, and typically moves a centre by 0.1 eV, or by 0.3 for an early metal's d and 0.7 for a metal's p."}, "notes": ["Our DFT code projects the states on free atoms' orbitals, made orthogonal by Löwdin's method, and our own script averages over energy, so counts and shares are approximate.", "A shell's centre is the mean energy of the middle 80% of its filled states, over all its element's atoms, and its marks are the means around their 10% and 90% points. Its count includes its share of the bonds, so a formally empty shell has one too.", "Energies are from the Fermi level, and states are counted down to −12 eV. A shell may have gaps between its marks, so its centre is a mean and needn't be a level. Weight in a distant band can pull a mark far out, and the centre too.", "Densities of states are of both spins, and are converged to about 5%, except beside narrow peaks and in dips. Those at the Fermi level are averaged over about 0.1 eV, so beside a steep edge they take in its tail."], "caution": "Some of these results are doubtful; see the notes after them.", "values": {"filled_shells": {"Rh 4d": {"electrons_per_atom": 9.0, "centre_eV": -2.1, "lower_mark_eV": -3.2, "upper_mark_eV": -1.1}, "Cu 3d": {"electrons_per_atom": 9.9, "centre_eV": -2.94, "lower_mark_eV": -3.4, "upper_mark_eV": -2.5}}, "states_at_the_fermi_level_per_eV_per_atom": 0.34, "mean_states_per_eV_per_atom_in_ranges_from_the_fermi_level": {"−1.5 to 0 eV": 0.49, "−0.3 to 0 eV": 0.35, "0 to 0.3 eV": 0.31, "0 to 1.5 eV": 0.3}, "shares_at_the_fermi_level_percent": {"Rh 4d": 16, "Cu 3d": 2, "the rest": 82}, "states_at_the_fermi_level_per_eV_per_atom_of_its_element": {"Rh 4d": 0.31, "Cu 3d": 0.06}}, "structure": {"cell": {"a": 14.217, "b": 4.447, "c": 6.724, "beta": 113.25}, "sites": [["Mg", "4i", 0.117, 0, 0.4493], ["Mg", "4i", 0.1741, 0, 0.9204], ["Mg", "4i", 0.3375, 0, 0.7753], ["Mg", "4i", 0.4642, 0, 0.2642], ["Rh", "4i", 0.2923, 0, 0.3469], ["Cu", "2a", 0, 0, 0]], "relaxed_in": "r²SCAN", "starting_structure": "a calculated one from the Alexandria database"}, "ground_state": {"method": "r²SCAN", "program": "our DFT code", "energy_above_hull_meV_per_atom": 52, "magnetic_order": "none"}, "notes_on_the_results": {"notes": ["Within 1.5 eV of the Fermi level the density of states, per eV and atom and averaged over about 0.1 eV, is highest (0.84) at the lower end of that range. Within 1.5 eV of the Fermi level it is lowest (0.27) at +1.25 eV.", "The rest of the states lies in shells that aren't named, such as most elements' outer s, or in no orbital, as between the atoms. At the Fermi level it is so large that the named shells are a poor description. Most metals' empty p shells aren't projected on, so their neighbours' counts and shares take in part of that weight."]}, "run_times": {"this_property": ["Our DFT code, r²SCAN single point with density of states (11 atoms, 486 k-points, 2,816-point k-mesh for the density of states): 54 s on 16 vCPUs (AMD EPYC)."]}}